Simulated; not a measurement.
{"formula": "Cd5(BO3)3F", "space_group": "Cm", "property": "spin–orbit splittings at the band edges", "method": {"name": "r²SCAN with spin–orbit coupling", "program": "dft", "known_error": "In our tests on 11 semiconductors with no atom heavier than tellurium, r²SCAN's split-off energies were typically 5% under the measured ones (in Carrier and Wei, arXiv:cond-mat/0403409), while its gaps are usually too narrow, and its spin splittings have had only one test against measurement (Sakano et al., arXiv:1205.3005)."}, "notes": ["The bands, and so the gap, were made self-consistent with spin–orbit coupling, with no atom moved.", "Coordinates of k are in the reciprocal axes of the conventional cell.", "The remaining notes are on the crystal's structure and ground state.", "The gap of an oxide of Zn, Cd, In or tetravalent Sn in r²SCAN is often half the real one."], "values": {"r²SCAN_gap_without_the_coupling_eV": 2.26, "r²SCAN_gap_with_the_coupling_eV": 2.26, "valence_top_at": "near k = (0.1, 0.99, 0.31)", "conduction_bottom_at": "Γ", "valence_spin_splitting_meV": 3, "conduction_spin_splitting_meV": 0, "conduction_spin_splitting_coefficient_α_eV_Å": "under 0.05"}, "structure": {"cell": {"a": 8.039, "b": 15.888, "c": 3.431, "beta": 99.59}, "sites": [["Cd", "2a", 0, 0, 0], ["Cd", "4b", 0.1076, 0.3813, 0.2874], ["Cd", "4b", 0.2296, 0.1765, 0.6274], ["B", "2a", 0.3512, 0, 0.6775], ["B", "4b", 0.4106, 0.3032, 0.0453], ["O", "2a", 0.1794, 0, 0.5796], ["O", "4b", 0.0497, 0.1448, 0.0613], ["O", "4b", 0.2552, 0.3263, 0.8391], ["O", "4b", 0.4215, 0.2273, 0.2394], ["O", "4b", 0.4373, 0.0753, 0.7259], ["F", "2a", 0.7947, 0, 0.395]], "relaxed_in": "r²SCAN", "starting_structure": "a measured one from the Crystallography Open Database"}, "ground_state": {"method": "r²SCAN", "program": "dft", "energy_above_hull_meV_per_atom": 1, "magnetic_order": "none"}, "notes_on_the_results": {"notes": ["Without the coupling, neither edge is a threefold level that lies clear of the other bands, so no split-off energy is given.", "Spins at the valence edge: the band's two branches lie 2.5 meV apart. The edge is a valley away from the k-points at which time reversal makes them meet, so it has no linear coefficient.", "Spins at the conduction edge: the band's two branches lie within 1 meV of each other. Near Γ they have no splitting that is linear in k, or one with a coefficient under 0.05 eV Å. The fit gives about 0.012, which is too small to be resolved here."]}, "run_times": {"this_property": ["r²SCAN+SOC single point with band energies (18 atoms, 48 k-points, with a search for the band edges over many further k-points): 64 s on 16 vCPUs (AMD EPYC)."]}}